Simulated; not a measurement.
{"formula": "BNH2Br2", "space_group": "Cmc2_1", "property": "spin–orbit splittings at the band edges", "method": {"name": "r²SCAN with spin–orbit coupling", "program": "dft", "known_error": "In our tests on 11 semiconductors with no atom heavier than tellurium, r²SCAN's split-off energies were typically 5% under the measured ones (in Carrier and Wei, arXiv:cond-mat/0403409), while its gaps are usually too narrow, and its spin splittings have had only one test against measurement (Sakano et al., arXiv:1205.3005)."}, "notes": ["The bands, and so the gap, were made self-consistent with spin–orbit coupling, with no atom moved.", "Coordinates of k are in the reciprocal axes of the conventional cell.", "The remaining notes are on the crystal's structure and ground state.", "The gap in r²SCAN+rVV10 is typically 20 to 30% too narrow, by our tests."], "structure": {"cell": {"a": 12.804, "b": 6.608, "c": 4.668}, "sites": [["B", "4a", 0, 0.1144, 0], ["N", "4a", 0, 0.093, 0.3394], ["H", "8b", 0.0632, 0.1731, 0.4145], ["Br", "8b", 0.132, 0.2642, 0.8915]], "relaxed_in": "r²SCAN+rVV10", "starting_structure": "a calculated one from the Alexandria database"}, "values": {"r²SCAN_gap_without_the_coupling_eV": 5.32, "r²SCAN_gap_with_the_coupling_eV": 5.29, "valence_top_at": "zone-boundary point k = (1, 0, 0)", "conduction_bottom_at": "zone-boundary point k = (1, 0, 0)", "valence_spin_splitting_meV": 0, "valence_spin_splitting_coefficient_α_eV_Å": "under 0.05", "conduction_spin_splitting_meV": 0, "conduction_spin_splitting_coefficient_α_eV_Å": "under 0.05"}, "ground_state": {"method": "r²SCAN+rVV10", "program": "dft", "energy_above_hull_meV_per_atom": 44, "magnetic_order": "none"}, "notes_on_the_results": {"notes": ["Without the coupling, neither edge is a threefold level that lies clear of the other bands, so no split-off energy is given.", "Spins at the valence edge: the band's two branches lie within 1 meV of each other. Near the zone-boundary point k = (1, 0, 0) they have no splitting that is linear in k, or one with a coefficient under 0.05 eV Å. The fit gives about 0.047, which is too small to be resolved here.", "Spins at the conduction edge: the band's two branches lie within 1 meV of each other. Near the zone-boundary point k = (1, 0, 0) they have no splitting that is linear in k, or one with a coefficient under 0.05 eV Å. The fit gives about 0.032, which is too small to be resolved here."]}, "run_times": {"this_property": ["r²SCAN single point, 2 runs (12 atoms): 11 s (48 k-points) and 23 s (192 k-points) on 4 vCPUs (Intel Xeon).", "r²SCAN single point with band energies, 2 runs (12 atoms, 48 k-points): 9 s (bands at 4 k-points) and 23 s (bands at 77 k-points) on 4 vCPUs (Intel Xeon).", "r²SCAN+SOC single point with band energies (12 atoms, 48 k-points, with a search for the band edges over many further k-points): 16 s on 16 vCPUs (Intel Xeon).", "Together these used 8.7 vCPU-minutes."]}}